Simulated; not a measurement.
{"formula": "VCoB", "space_group": "P-62m", "property": "magnetocrystalline anisotropy and orbital moments", "method": {"name": "r²SCAN with spin–orbit coupling, in the projected form, by second variation, summed by tetrahedra, without the spins' canting", "program": "dft", "known_error": "On 20 ferromagnetic metals in our tests, given their measured structures and orders, it had the measured easy direction for 16 and the anisotropy constant within a factor of two for 10, but another order can reverse its sign. r²SCAN has no unique form for spins that can tilt. On 60 random magnets with small cells, in the DFT code but with smearing, older PAW data and coarser k-meshes, the spin–orbit part in its multicollinear form, which we trust less, differed from the projected form's by a median of 21%, and had the other sign for 6."}, "notes": ["The anisotropy is for 0 K, and includes the dipolar energy. We haven't tested the orbital moments against measurements.", "An element's sites are numbered as they come in the structure.", "The remaining notes are on the crystal's structure and ground state.", "r²SCAN puts the magnetic metals Cr, Fe and Co too low in energy beside many of their compounds, so one that has been made can seem unstable, most of all where that element is among its competing phases.", "r²SCAN can give a metal moments that are too large, or that the real one lacks, and can choose the wrong order."], "structure": {"cell": {"a": 5.771, "c": 2.946}, "sites": [["V", "3f", 0.4108, 0, 0], ["Co", "3g", 0.7497, 0, 0.5], ["B", "1a", 0, 0, 0], ["B", "2d", "1/3", "2/3", 0.5]], "relaxed_in": "r²SCAN", "starting_structure": "a calculated one from the Open Quantum Materials Database"}, "values": {"anisotropy_constant_MJ_per_m3": -0.8, "anisotropy_energy_meV_per_magnetic_atom": -0.14, "easy_plane_at_right_angles_to": "c", "direction_is_clear_of_the_k_point_error": true, "field_that_turns_it_out_of_the_plane_T": 3.0, "spin_magnetisation_T": 0.67, "orbital_moments_μB": {"spins along c": {"V": 0.003, "Co": 0.026}, "spins along a": {"V": 0.003, "Co": 0.032}}}, "ground_state": {"method": "r²SCAN", "program": "dft", "energy_above_hull_meV_per_atom": 66, "magnetic_order": "ferromagnetic"}, "notes_on_the_results": {"notes": ["Spin–orbit coupling is added to the collinear state by second variation. In r²SCAN the spin moments within atomic spheres are V 0.48, Co 1.13, B2 −0.07 μB. The magnetic atoms are taken to be those of Co.", "The spins lie in the plane at right angles to c. Along c they cost 0.142 meV per magnetic atom more, so K = −0.80 MJ/m³, to within about 0.01 from the k-points and how they are summed.", "In meV per magnetic atom, the energy along a less that along c is made of −0.140 from spin–orbit coupling in second variation with smearing, −0.004 from removing the smearing and +0.002 from the dipolar fields between the atoms (without a sample's shape). Half the change in each element's spin–orbit energy is V −0.001, Co −0.137, B +0.000. That splits what two elements cause together equally between them, and would add up to the first part if second order were exact.", "Orbital moments are means over a site's atoms, projected on orthogonalised (Löwdin) atomic orbitals, in second variation, and positive where parallel to the atom's spin.", "As a magnet it has no easy axis, and so no magnetic hardness.", "The dipolar part is summed over the spin density of the run without spin–orbit coupling. It leaves out each atom's field on itself, taking an atom to be all the points that lie nearest to it.", "In its projected form, r²SCAN sees the spin density only along the direction that is being tested, so a tilt of the spins away from that direction has no exchange field. Symmetry lets the spins cant when they lie along some of these directions. The projected form leaves out the energy of that canting, which can exceed the whole anisotropy, and reverse its sign.", "The finest k-mesh has 5,096 points. The directions' energies are summed on it by tetrahedra, which have no smearing but converge more slowly with the k-mesh. The density, the spin and orbital moments and the elements' shares have a Gaussian smearing of 0.1 eV. The PAW data and the cutoff, of 561 eV, are the defaults of the DFT code."]}, "run_times": {"this_property": ["r²SCAN single point (9 atoms, 637 k-points, spin-polarised): 1.7 min on 4 vCPUs (Intel Xeon).", "NumPy and SciPy, dipolar sum over the spin density: 14 s on 4 vCPUs (Intel Xeon).", "r²SCAN single point with force-theorem magnetic anisotropy, continued from the converged state (9 atoms, 637 k-points, 5,096-point k-mesh for the non-self-consistent bands, spin-polarised): 15 min on 4 vCPUs (Intel Xeon).", "Together these used 69 vCPU-minutes."]}}